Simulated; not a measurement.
{"formula": "CaGd2O4", "space_group": "Cmcm", "property": "magnetic ground state among collinear orders", "method": {"name": "r²SCAN", "program": "dft", "known_error": "On compounds whose moments are Gd's in our tests, it told rightly whether a magnet has a net moment or is an antiferromagnet in 74 of 88, and gave a net moment to 14 of the 68 antiferromagnets. Its competing phases and elements may have used one too. Put on one zero, their energies agreed within 0.13 meV per atom in nine of ten, but about one magnetic run in fifty ended in another state."}, "notes": ["The moments are spins alone, and a site's is that within a sphere whose radius is about 0.4 of its atom's shortest bond.", "The gap in r²SCAN is typically 20 to 30% too narrow, by our tests."], "caution": "Some of these results are doubtful; see the notes after them.", "values": {"magnetic_order": "antiferromagnetic", "kind_of_order_is_decided_in_this_method": true, "net_moment_μB_per_formula_unit": 0.0, "site_moments_μB": {"Gd": [6.83, -6.83]}, "list_of_orders": [{"order": "the ground state's order (spins opposed in none of the Gd–Gd pairs at 3.34 Å, all at 3.38 Å, all at 3.53 Å, all at 3.85 Å and all at 4.76 Å)", "energy_meV_per_magnetic_atom": -2.9}, {"order": "spins opposed in none of the Gd–Gd pairs at 3.34 Å, none at 3.38 Å, all at 3.53 Å, all at 3.85 Å and none at 4.76 Å", "energy_meV_per_magnetic_atom": -2.9}, {"order": "spins opposed in none of the Gd–Gd pairs at 3.34 Å, all at 3.38 Å, all at 3.53 Å, none at 3.85 Å and all at 4.76 Å", "energy_meV_per_magnetic_atom": -2.9}, {"order": "spins opposed in none of the Gd–Gd pairs at 3.34 Å, none at 3.38 Å, all at 3.53 Å, none at 3.85 Å and none at 4.76 Å", "energy_meV_per_magnetic_atom": -2.8}, {"order": "parallel spins", "energy_meV_per_magnetic_atom": 0}]}, "structure": {"cell": {"a": 3.344, "b": 11.167, "c": 11.009}, "sites": [["Ca", "4c", 0, 0.1125, 0.25], ["Gd", "8f", 0, 0.368, 0.0753], ["O", "4a", 0, 0, 0], ["O", "4c", 0, 0.4711, 0.25], ["O", "8f", 0, 0.268, 0.6144]], "relaxed_in": "r²SCAN", "starting_structure": "a calculated one from the Materials Project"}, "ground_state": {"method": "r²SCAN", "program": "dft", "energy_above_hull_meV_per_atom": 92}, "notes_on_the_results": {"notes": ["By their coarse meshes of k-points, the list's energies can be several meV off.", "Another structure of this formula, one from the Materials Project in space group Pnma, lies 17 meV per atom below the crystal.", "Spins are parallel out to 3.34 Å, and opposed in all of the Gd–Gd pairs at 3.38 Å and in all at 3.53 Å. The spins form alternating (001) layers, 1.7 to 3.8 Å apart. The pairs that O bridges at over 140° are Gd–O–Gd at 4.76 Å (180°), all opposed.", "This is the lowest state found from 13 collinear starts. The list's distances and energies, per Gd, are from rougher runs with fewer k-points, on the structure relaxed from parallel spins. With the full k-points, and relaxed only where that promised a gain, this state lies 2.9 meV per Gd below parallel spins. Relaxing this order promised next to no gain, so its structure is the one to which the parallel start relaxed. In rougher runs, whose k-points may differ, another magnetic order has nearly the lowest one's energy, and a gap in r²SCAN that is about 0.3 eV narrower. The list leaves out further states, from −1.5 up."]}}